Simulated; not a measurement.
{"film": "amorphous Hf₂Si₂O₅N₂", "guest": "Rh", "method": "Plane-wave PAW DFT in our DFT code, at Γ, in fixed periodic cells with one added atom of the guest. Many starts were proposed by a learned potential, and r²SCAN found every structure here, with a cutoff of 330 eV, coarse grids and a held total spin. Energies are single points at those structures, with a free spin and the program's search for lower electronic states, in r²SCAN, r²SCAN+rVV10 and PBEsol at 570 eV, and in HSE06 and DD-PBE0 at 510 eV. (The cutoffs are smooth, and the program's warnings quote their upper ends, 10% higher.) Another method may prefer another site, spin or path than r²SCAN's. DD-PBE0 is PBE0 with 1/ε∞ of exact exchange, here 0.27. A full shell with a wide gap was tested for a magnetic state only in r²SCAN. There is no spin–orbit coupling, and no thermal or zero-point term. A cell's highest filled and lowest empty Kohn–Sham levels are given where they lie at the guest, shifted for its images, which can put them outside the gap.", "cells": "The film is modelled by 6 periodic cells, with no surface, which were chosen from 12 for a low energy, a wide gap and few dangling bonds. First the learned potential PET-MAD-S 1.6 quenched them from the melt at a median rate of about 70 K/ps, with springs to keep hot anions from pairing. r²SCAN, in an earlier build of our DFT code, then aged each by keeping whichever of over 100 local disturbances lowered it, and r²SCAN+rVV10 relaxed it to zero stress. This record uses 2 of them.", "check_against_measurements": "We found no measured energy of solution or charge level to check these against. Ten ions' bonds in silica, two silicate glasses and As₂Se₃ were a mean of 3.7% from those in X-ray absorption, and mostly too long, which missed our mark of 3%. The measured ions have compensating charges nearby, which these lack, and six are in a glass of another composition.", "known_errors": "Cells scatter by a median 0.14 eV, and in 10 trials another seed's first search moved the stablest energy by a mean of 0.15 eV (each about 6% of a typical one), and at worst by 0.65 eV. In cells four times as large, 9 energies at charge +1 moved by a mean of 0.02 eV (about 1%), 16 at +2 by 0.10 eV (2%), and 10 at higher charges by 0.25 eV (5%), and at worst by 0.53 eV. About a tenth of charged sites have a potential that is centred away from the guest, and can be further off. VASP's r²SCAN, at the same structures, differed from 21 energies of solution by a mean of 0.04 eV (1.5%). A search twice as hard found a site over 0.1 eV lower for 16 of 81 charges, and ended that much higher for 3. Real films have rarer and deeper sites, and other defects, than a few small cells do, and their density may differ.", "film_alone": {"atoms_in_a_cell": {"Hf": 20, "N": 20, "O": 50, "Si": 20}, "density_g_per_cm3": 6.31, "r²SCAN_permittivity_at_Γ_as_a_median_of_three_cells": {"static": 11.9, "optical": 3.76}, "gap_at_Γ_eV": {"r²SCAN": 3.48, "r²SCAN+rVV10": 3.44, "PBEsol": 3.03, "HSE06": 4.38, "DD-PBE0": 5.3}}, "definitions": "An energy of solution is that of moving one atom from its own crystal (fcc Rh, relaxed in each semilocal method on a dense mesh), or from the vacuum, to the lowest site found in a cell. Any electrons go to or from the middle of that method's gap. A real contact sets another Fermi level, and each eV higher adds the charge × 1 eV, so a negative energy needn't mean that the metal dissolves. A charge is the whole cell's, and needn't be the guest's oxidation state. Its images are corrected by Kumagai and Oba's scheme. Charges from −1 to +3 were tried. A learned potential relaxed over 100 starts in a cell, in its voids and its bonds, and at each charge r²SCAN relaxed the lowest few and some others. The guest replaces no atom, so a slow reaction with the film could end lower. A charge has values only if r²SCAN leaves no loose electron, hole or spin in the film in at least half of the cells, though the film's own bonds may take up or give a pair of electrons. A level under 0 or over the gap lies in a band. Two of the film's atoms count as bonded up to 0.33 Å over their covalent radii's sum, unless both are Si, Ge, B or P and they share two or more N, O or C neighbours. A bond is listed as broken or made only if their distance also changes by over 0.5 Å, and a metal's contacts with metals, Si or Ge aren't listed.", "stablest_charge_at_mid-gap": {"r²SCAN": "0", "r²SCAN+rVV10": "0", "PBEsol": "+1", "HSE06": "+1", "DD-PBE0": "+1"}, "references'_moments_μB": {"the_free_atom": 3.0}, "mean_charge_levels_over_the_valence_edge_eV": {"r²SCAN": {"+3/+2": 0.84, "+2/+1": 0.92, "+1/0": 1.74, "0/−1": 1.95}, "r²SCAN+rVV10": {"+3/+2": 0.85, "+2/+1": 0.92, "+1/0": 1.71, "0/−1": 1.95}, "PBEsol": {"+3/+1": 0.75, "+1/−1": 1.57}, "HSE06": {"+3/+2": 1.34, "+2/+1": 1.66, "+1/0": 2.43, "0/−1": 2.59}, "DD-PBE0": {"+3/+2": 1.79, "+2/+1": 2.18, "+1/0": 2.9, "0/−1": 3.11}}, "methods_agree_on": {"the_stablest_charge": false, "the_sign_from_its_crystal": true, "the_sign_from_the_free_atom": true}, "by_charge": {"−1": {"mean_from_its_crystal_eV": {"r²SCAN": 2.25, "r²SCAN+rVV10": 2.17, "PBEsol": 2.18}, "mean_from_the_free_atom_eV": {"r²SCAN": -3.15, "r²SCAN+rVV10": -3.61, "PBEsol": -4.49, "HSE06": -2.21, "DD-PBE0": -2.1}, "r²SCAN_lowest_sites": {"cell 1": {"charge_correction_in_that_eV": 0.15, "film's_bonds_changed": {"made": {"Hf–N": 1}}, "neighbours_Å": "N 2.06, O 2.13, N 2.54, Hf 2.58, Hf 2.65, Hf 2.84", "guest's_Bader_charge_e": -0.36, "cell's_moment_μB": 0, "highest_filled_level": {"over_the_film's_valence_edge_eV": 1.52, "share_on_the_guest": 0.7}}, "cell 2": {"from_its_crystal_eV": 2.26, "charge_correction_in_that_eV": 0.17, "film's_bonds_changed": {"broken": {"Hf–N": 1, "Hf–O": 1}}, "guest's_Bader_charge_e": -0.42, "cell's_moment_μB": 0, "highest_filled_level": {"over_the_film's_valence_edge_eV": 1.53, "share_on_the_guest": 0.6}}}}, "+1": {"mean_from_its_crystal_eV": {"r²SCAN": 2.05, "PBEsol": 2.07}, "mean_from_the_free_atom_eV": {"r²SCAN": -3.36, "r²SCAN+rVV10": -3.85, "PBEsol": -4.6, "HSE06": -2.85, "DD-PBE0": -2.82}, "r²SCAN_lowest_sites": {"cell 1": {"charge_correction_in_that_eV": 0.12, "film's_bonds_changed": {"broken": {"Hf–N": 1, "Hf–O": 1}, "made": {"Hf–N": 1, "Hf–O": 1}}, "neighbours_Å": "O 2.03, N 2.08, O 2.09, O 2.13, Hf 2.58", "guest's_Bader_charge_e": 0.5, "cell's_moment_μB": 0, "highest_filled_level": {"over_the_film's_valence_edge_eV": 0.49, "share_on_the_guest": 0.68}, "lowest_empty_level": {"over_the_film's_valence_edge_eV": 2.99, "share_on_the_guest": 0.45}}, "cell 2": {"from_its_crystal_eV": 2.1, "charge_correction_in_that_eV": 0.05, "film's_bonds_changed": {"broken": {"Hf–N": 2, "Hf–O": 2}, "made": {"Hf–O": 3, "Hf–N": 1}}, "guest's_Bader_charge_e": 0.41, "cell's_moment_μB": 0, "highest_filled_level": {"over_the_film's_valence_edge_eV": 0.52, "share_on_the_guest": 0.59}, "lowest_empty_level": {"over_the_film's_valence_edge_eV": 2.21, "share_on_the_guest": 0.46}}}}, "+2": {"mean_from_its_crystal_eV": {"r²SCAN": 2.87, "r²SCAN+rVV10": 2.74, "PBEsol": 3.08}, "mean_from_the_free_atom_eV": {"r²SCAN": -2.54, "r²SCAN+rVV10": -3.05, "PBEsol": -3.6, "HSE06": -2.32, "DD-PBE0": -2.35}, "r²SCAN_lowest_sites": {"cell 1": {"charge_correction_in_that_eV": 0.33, "film's_bonds_changed": {"broken": {"Hf–N": 1, "Si–N": 1, "Si–O": 1}, "made": {"Si–N": 1, "Si–O": 1}}, "guest's_Bader_charge_e": 0.97, "cell's_moment_μB": 1.0, "guest's_Hirshfeld_moment_μB": 0.91, "highest_filled_level": {"over_the_film's_valence_edge_eV": 0.47, "share_on_the_guest": 0.53}, "lowest_empty_level": {"over_the_film's_valence_edge_eV": 1.26, "share_on_the_guest": 0.82}}, "cell 2": {"from_its_crystal_eV": 2.97, "charge_correction_in_that_eV": 0.48, "film's_bonds_changed": {"broken": {"Hf–O": 4, "Si–N": 1}, "made": {"Hf–O": 1, "Si–O": 1}}, "guest's_Bader_charge_e": 0.8, "cell's_moment_μB": 1.0, "guest's_Hirshfeld_moment_μB": 0.86, "highest_filled_level": {"over_the_film's_valence_edge_eV": 0.12, "share_on_the_guest": 0.52}, "lowest_empty_level": {"over_the_film's_valence_edge_eV": 1.13, "share_on_the_guest": 0.75}, "atoms_within_3.6_Å_of_the_guest_xyz": "N 1.29 1.62 0.22; N 1.76 -1.05 0.53; N -1.50 -1.06 1.12; O -1.57 1.49 0.07; Si 1.26 1.13 1.96; Si -0.43 -1.35 2.44; O 0.52 -0.07 2.80; Hf -0.26 3.15 0.16; Si 3.09 -0.83 -0.48; O 0.23 2.44 2.20; Hf -3.10 0.38 1.19; Si 1.71 -2.68 1.13; Si 2.71 2.06 -0.61; O -0.71 2.93 -1.82; N 0.43 -2.77 2.23"}}}, "+3": {"mean_from_its_crystal_eV": {"r²SCAN": 3.77, "r²SCAN+rVV10": 3.61, "PBEsol": 3.59}, "mean_from_the_free_atom_eV": {"r²SCAN": -1.64, "r²SCAN+rVV10": -2.18, "PBEsol": -3.08, "HSE06": -1.47, "DD-PBE0": -1.49}, "r²SCAN_lowest_sites": {"cell 1": {"charge_correction_in_that_eV": 0.92, "film's_bonds_changed": {"broken": {"Si–N": 1, "Si–O": 1}, "made": {"Hf–O": 1, "Si–N": 1, "Si–O": 1}}, "guest's_Bader_charge_e": 1.21, "cell's_moment_μB": 2.0, "guest's_Hirshfeld_moment_μB": 1.34, "highest_filled_level": {"over_the_film's_valence_edge_eV": -0.89, "share_on_the_guest": 0.35}, "lowest_empty_level": {"over_the_film's_valence_edge_eV": 0.33, "share_on_the_guest": 0.73}}, "cell 2": {"from_its_crystal_eV": 3.42, "charge_correction_in_that_eV": 0.87, "film's_bonds_changed": {"broken": {"Hf–N": 2, "Hf–O": 4}, "made": {"Hf–O": 6, "Hf–N": 1, "N–N": 1}}, "neighbours_Å": "O 2.02, O 2.06, N 2.08, N 2.20, Hf 2.47", "guest's_Bader_charge_e": 0.39, "cell's_moment_μB": 0, "highest_filled_level": {"over_the_film's_valence_edge_eV": -0.3, "share_on_the_guest": 0.56}, "lowest_empty_level": {"over_the_film's_valence_edge_eV": 2.23, "share_on_the_guest": 0.35}}}}}, "doubts": ["Some of these results are doubtful; see the notes after them."], "notes_on_the_results": {"doubts": ["At charge +3 in cell 2, in r²SCAN, r²SCAN+rVV10, PBEsol, HSE06 and DD-PBE0, a hole lies in the film, or in a new bond between its anions.", "At charge +3, the cells' sites rank quite differently in PBEsol than in r²SCAN, so the mean there is probably too high, and its levels unsure."]}, "run_times": ["the guest's starting places, by geometry alone, 2 runs: 11 s each on 4 vCPUs (Intel Xeon).", "relaxations with a learned potential, and not DFT, 20 runs (111 atoms): 7 to 25 s each on one shared H100.", "relaxations at each charge, in r²SCAN at the searches' cutoff, in our DFT code, 2 runs (111 atoms): 259 to 264 s each on one H100.", "single points in r²SCAN, then r²SCAN+rVV10, then PBEsol, with the search for lower states, in our DFT code, 12 runs (110 to 111 atoms): 100 to 555 s each on 8 vCPUs (AMD EPYC, AMD EPYC 9755).", "single points in HSE06, then DD-PBE0, with the search for lower states, in our DFT code, 2 runs (110 atoms): 17 to 23 s each on one H200.", "single points in HSE06, then DD-PBE0, with the search for lower states, in our DFT code, 10 runs (111 atoms): 28 to 50 s each on one H100.", "relaxations of the film with the guest taken out, in r²SCAN at the searches' cutoff, in our DFT code, 2 runs (110 atoms): 414 to 614 s each on 4 vCPUs (AMD EPYC 9755).", "single points in r²SCAN, with the search for lower states, in our DFT code, 2 runs (110 atoms): 316 to 494 s each on 8 vCPUs (AMD EPYC 9755).", "the free atom in r²SCAN, in our DFT code (1 atoms): 34 s on 8 vCPUs (AMD EPYC).", "the free atom in r²SCAN+rVV10, in our DFT code (1 atoms): 91 s on 8 vCPUs (Intel Xeon).", "the free atom in PBEsol, in our DFT code (1 atoms): 21 s on 8 vCPUs (AMD EPYC).", "the free atom in HSE06, in our DFT code (1 atoms): 59 s on 8 vCPUs (Intel Xeon).", "the free atom in DD-PBE0, in our DFT code (1 atoms): 44 s on 8 vCPUs (AMD EPYC).", "the guest's own crystal, relaxed in r²SCAN, in our DFT code (1 atoms): 12 s on 8 vCPUs (AMD EPYC).", "the guest's own crystal, relaxed in r²SCAN+rVV10, in our DFT code (1 atoms): 25 s on 8 vCPUs (Intel Xeon).", "the guest's own crystal, relaxed in PBEsol, in our DFT code (1 atoms): 13 s on 8 vCPUs (AMD EPYC)."]}